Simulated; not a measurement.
{"material": "amorphous Sc₁O₀.₉₁N₀.₃₉ on Ge", "family": "amorphous insulators on silicon, germanium and other cubic channels", "design": {"channel": "Ge", "host": "Sc", "guest": null, "share": 0.4, "nitrogen": 0.3}, "what": "one periodic stack of amorphous Sc₁O₀.₉₁N₀.₃₉ and Ge(001), with two interfaces", "formula": "Sc59Ge88N27O64", "method": "A stack is periodic, with two abrupt interfaces on Ge(001), and has no native oxide, interlayer, hydrogen or fixed charge. The insulator has just enough extra anions to take the electrons of the faces' cut bonds. The insulator was melted and quenched between the faces by the learned potential PET-MAD, with every mass set to 25 u, under restraints that keep the channel whole, its back bonds free of anions, the anions apart and the film unpolarised. Then r²SCAN relaxed it for up to about eight steps at one k-point, with the channel's inner planes held, and lined up the two sides by the potentials at their atoms. The insulator's edges are medians over 6 cells of the glass alone, which PET-MAD quenched and r²SCAN relaxed. They are from PBE0 with 1/ε∞ of exact exchange, in one snapshot of PET-MAD's zero-point and 300 K vibrations. The channel's edges are HSE06's at r²SCAN's lattice, with the valence edge raised as spin–orbit coupling raises r²SCAN's. The code is our DFT code, but for the channel's lattice and spin–orbit shift and the glass's ε∞, which are VASP's.", "check_against_measurements": {"summary": "This method failed its check, against internal photoemission from one group on 12 channels and photoemission from seven groups on silicon. Between channels, a change in the insulator's conduction edge over the channel's valence edge was 0.68 eV off (root mean square), where 0.5 was allowed and predicting no change gives 0.70. A change of insulator was 0.69 eV off for electrons, against 0.64, and 0.87 for holes, against 0.92. Without silica, both were about twice as far off as predicting no change. Against internal photoemission, the conduction edges of insulators other than silica lay 0.5 eV too low on silicon, on average, and 0.5 eV too high on germanium. Barriers for holes were 0.7 eV too high on average, and Al₂O₃'s and HfO₂'s on silicon 0.9 to 2.3 eV too high. Nine of the alloy channels weren't compared, SiGe among them. The channel's gap, which the barrier for electrons subtracts, is unchecked, as are the density, the permittivity and the bonds.", "properties": {}}, "caveats": ["The potential feels no long-range field, and it sets where the ions near the interface end up, and so the interface's dipole. Melting eight pairs again in r²SCAN moved their mean barriers by up to 0.7 eV, and the standard errors leave that out.", "A stack has a gap if r²SCAN gives it over 0.3 eV at its one k-point. The others are averaged in, and the mean is unsound if they are the majority.", "By our own rule, a cell is partly crystallised if its cations' strongest Bragg peak is over half a perfect crystal's. Glassy ones have 0.15 to 0.4 of it, and some lie between.", "The hybrid's gaps of these glasses can miss those of real films by about 2 eV either way. Silica's is 9.9 eV against a measured 8.9 (Afanas'ev and Stesmans, 2000)."], "this_stack": {"electron_barrier_ev": 1.851, "hole_barrier_ev": 1.499, "r2scan_gap_at_one_k_point_ev": 0.463}, "mean_of_all_stacks": {"electron_barrier_ev": 1.969, "hole_barrier_ev": 1.381, "percent_with_a_gap": 60.0}, "partly_crystallised": false, "strongest_bragg_peak_of_the_cations": 0.189, "mean_atom_of_the_channel_faces": {"bonds_to_insulator_anions": 1.875, "bonds_to_insulator_cations": 0.25, "bonds_along_the_face": 0.0, "share_with_under_four_bonds": 0.188}, "largest_force_left_ev_angstrom": 0.27, "quench_ps": 13.8, "structure_from_learned_potential": {"lattice_angstrom": [[11.361, 0.0, 0.0], [0.0, 11.361, 0.0], [0.0, 0.0, 31.993]], "sites_fractional": [["Ge", 0.9846, 0.9783, 0.4422], ["Ge", 0.2687, 0.2589, 0.456], ["Ge", 0.9801, 0.4891, 0.456], ["Ge", 0.2468, 0.7562, 0.4554], ["Ge", 0.4704, 0.969, 0.4451], ["Ge", 0.7677, 0.2807, 0.4403], ["Ge", 0.4631, 0.4851, 0.4411], ["Ge", 0.7798, 0.7713, 0.4515], ["Ge", 0.1297, 0.3774, 0.4081], ["Ge", 0.369, 0.1276, 0.4027], ["Ge", 0.1326, 0.8688, 0.4003], ["Ge", 0.3587, 0.6376, 0.4009], ["Ge", 0.6225, 0.3883, 0.3972], ["Ge", 0.8765, 0.1281, 0.4], ["Ge", 0.6254, 0.8649, 0.4038], ["Ge", 0.8811, 0.6265, 0.4038], ["Ge", 0.0055, 0.2548, 0.3581], ["Ge", 0.25, 0.0013, 0.3561], ["Ge", 0.002, 0.7491, 0.3566], ["Ge", 0.245, 0.4998, 0.3574], ["Ge", 0.5018, 0.2487, 0.3567], ["Ge", 0.7469, 0.9992, 0.3578], ["Ge", 0.5002, 0.7472, 0.3566], ["Ge", 0.7545, 0.5082, 0.3558], ["Ge", 0.125, 0.125, 0.3107], ["Ge", 0.375, 0.375, 0.3107], ["Ge", 0.125, 0.625, 0.3107], ["Ge", 0.375, 0.875, 0.3107], ["Ge", 0.625, 0.125, 0.3107], ["Ge", 0.875, 0.375, 0.3107], ["Ge", 0.625, 0.625, 0.3107], ["Ge", 0.875, 0.875, 0.3107], ["Ge", 0.0, 0.0, 0.2663], ["Ge", 0.25, 0.25, 0.2663], ["Ge", 0.0, 0.5, 0.2663], ["Ge", 0.25, 0.75, 0.2663], ["Ge", 0.5, 0.0, 0.2663], ["Ge", 0.75, 0.25, 0.2663], ["Ge", 0.5, 0.5, 0.2663], ["Ge", 0.75, 0.75, 0.2663], ["Ge", 0.125, 0.375, 0.2219], ["Ge", 0.375, 0.125, 0.2219], ["Ge", 0.125, 0.875, 0.2219], ["Ge", 0.375, 0.625, 0.2219], ["Ge", 0.625, 0.375, 0.2219], ["Ge", 0.875, 0.125, 0.2219], ["Ge", 0.625, 0.875, 0.2219], ["Ge", 0.875, 0.625, 0.2219], ["Ge", 0.0, 0.25, 0.1775], ["Ge", 0.25, 0.0, 0.1775], ["Ge", 0.0, 0.75, 0.1775], ["Ge", 0.25, 0.5, 0.1775], ["Ge", 0.5, 0.25, 0.1775], ["Ge", 0.75, 0.0, 0.1775], ["Ge", 0.5, 0.75, 0.1775], ["Ge", 0.75, 0.5, 0.1775], ["Ge", 0.125, 0.125, 0.1332], ["Ge", 0.375, 0.375, 0.1332], ["Ge", 0.125, 0.625, 0.1332], ["Ge", 0.375, 0.875, 0.1332], ["Ge", 0.625, 0.125, 0.1332], ["Ge", 0.875, 0.375, 0.1332], ["Ge", 0.625, 0.625, 0.1332], ["Ge", 0.875, 0.875, 0.1332], ["Ge", 0.0039, 0.9983, 0.0867], ["Ge", 0.2441, 0.2553, 0.0887], ["Ge", 0.9994, 0.5017, 0.085], ["Ge", 0.2508, 0.747, 0.0875], ["Ge", 0.5037, 0.9996, 0.0869], ["Ge", 0.754, 0.249, 0.0858], ["Ge", 0.5084, 0.4958, 0.0896], ["Ge", 0.7431, 0.7582, 0.0871], ["Ge", 0.1127, 0.363, 0.0384], ["Ge", 0.3897, 0.1456, 0.0481], ["Ge", 0.1391, 0.8813, 0.041], ["Ge", 0.3739, 0.6078, 0.047], ["Ge", 0.6444, 0.3932, 0.0416], ["Ge", 0.864, 0.107, 0.0407], ["Ge", 0.629, 0.8861, 0.0365], ["Ge", 0.8733, 0.6391, 0.0429], ["Ge", 0.9977, 0.2116, 0.9908], ["Ge", 0.245, 0.049, 0.0026], ["Ge", 0.9867, 0.7777, 0.9978], ["Ge", 0.2907, 0.4426, 0.0027], ["Ge", 0.5151, 0.2733, 0.999], ["Ge", 0.7788, 0.981, 0.981], ["Ge", 0.496, 0.7335, 0.0018], ["Ge", 0.7295, 0.5534, 0.9929], ["N", 0.6071, 0.6441, 0.9758], ["Sc", 0.6139, 0.6129, 0.6418], ["Sc", 0.3712, 0.914, 0.9081], ["O", 0.0628, 0.0224, 0.8749], ["Sc", 0.2271, 0.7351, 0.7563], ["O", 0.7105, 0.3018, 0.869], ["N", 0.5471, 0.2263, 0.5578], ["N", 0.9072, 0.8887, 0.967], ["O", 0.0359, 0.7909, 0.5387], ["N", 0.3035, 0.2222, 0.6352], ["O", 0.5971, 0.979, 0.8101], ["O", 0.5205, 0.5209, 0.5952], ["Sc", 0.1734, 0.0888, 0.536], ["O", 0.8384, 0.853, 0.5674], ["O", 0.3273, 0.6067, 0.7768], ["O", 0.7787, 0.7992, 0.8117], ["O", 0.1883, 0.29, 0.8975], ["O", 0.9378, 0.8729, 0.6532], ["Sc", 0.8119, 0.307, 0.5265], ["N", 0.9704, 0.2689, 0.828], ["Sc", 0.6817, 0.1548, 0.8269], ["N", 0.8245, 0.0623, 0.7959], ["Sc", 0.8852, 0.4816, 0.6204], ["O", 0.3165, 0.834, 0.8517], ["O", 0.2599, 0.3677, 0.8042], ["N", 0.9668, 0.493, 0.8665], ["Sc", 0.6386, 0.0934, 0.6793], ["Sc", 0.9858, 0.0042, 0.6899], ["N", 0.6736, 0.7895, 0.653], ["Sc", 0.6994, 0.8934, 0.8625], ["Sc", 0.5759, 0.43, 0.8571], ["Sc", 0.5469, 0.3359, 0.5076], ["N", 0.1726, 0.9601, 0.6874], ["N", 0.3184, 0.0177, 0.5707], ["Sc", 0.6751, 0.8311, 0.5899], ["O", 0.2312, 0.5965, 0.8845], ["O", 0.3433, 0.9603, 0.7818], ["Sc", 0.7049, 0.6303, 0.7982], ["Sc", 0.2254, 0.6952, 0.9359], ["Sc", 0.0896, 0.6121, 0.8469], ["O", 0.9841, 0.6146, 0.5914], ["Sc", 0.8838, 0.6885, 0.5432], ["N", 0.9028, 0.5879, 0.6815], ["Sc", 0.2755, 0.4575, 0.7507], ["O", 0.3348, 0.0478, 0.9548], ["Sc", 0.4192, 0.888, 0.5388], ["O", 0.7312, 0.7503, 0.8984], ["N", 0.123, 0.1227, 0.9755], ["Sc", 0.3418, 0.2301, 0.834], ["N", 0.0536, 0.014, 0.5798], ["O", 0.8789, 0.838, 0.7376], ["O", 0.4124, 0.766, 0.9511], ["Sc", 0.3784, 0.6468, 0.591], ["Sc", 0.4626, 0.854, 0.8172], ["O", 0.7112, 0.4616, 0.6471], ["Sc", 0.4163, 0.2531, 0.684], ["Sc", 0.7389, 0.9328, 0.7639], ["O", 0.5949, 0.961, 0.7265], ["Sc", 0.1138, 0.5874, 0.6383], ["Sc", 0.9622, 0.8055, 0.7958], ["Sc", 0.4585, 0.1126, 0.6001], ["O", 0.0567, 0.0353, 0.4882], ["O", 0.2366, 0.5269, 0.5885], ["O", 0.7295, 0.5413, 0.852], ["Sc", 0.1496, 0.6599, 0.5454], ["Sc", 0.647, 0.0945, 0.5301], ["N", 0.1058, 0.407, 0.7365], ["O", 0.4301, 0.3263, 0.8797], ["O", 0.3608, 0.8701, 0.4697], ["N", 0.1836, 0.7459, 0.6147], ["O", 0.0515, 0.7085, 0.9515], ["Sc", 0.5666, 0.6939, 0.9143], ["N", 0.8781, 0.3719, 0.4697], ["Sc", 0.5205, 0.8511, 0.681], ["Sc", 0.2259, 0.9741, 0.834], ["O", 0.8357, 0.1217, 0.5441], ["Sc", 0.034, 0.3056, 0.6876], ["Sc", 0.8481, 0.6107, 0.8957], ["Sc", 0.6303, 0.3537, 0.6003], ["Sc", 0.7771, 0.4839, 0.7082], ["Sc", 0.2004, 0.3491, 0.6002], ["O", 0.0137, 0.569, 0.503], ["N", 0.3989, 0.3496, 0.4626], ["O", 0.5308, 0.8516, 0.8794], ["Sc", 0.6195, 0.5975, 0.5381], ["O", 0.6807, 0.4246, 0.5404], ["O", 0.3097, 0.732, 0.5407], ["N", 0.5056, 0.2142, 0.8054], ["N", 0.0733, 0.6708, 0.786], ["O", 0.4261, 0.4066, 0.7218], ["O", 0.1965, 0.8724, 0.922], ["O", 0.5321, 0.7479, 0.5609], ["Sc", 0.2599, 0.79, 0.6689], ["O", 0.5712, 0.1964, 0.7226], ["O", 0.5572, 0.7294, 0.7894], ["O", 0.0313, 0.1507, 0.7429], ["O", 0.8654, 0.3254, 0.7047], ["N", 0.8704, 0.8925, 0.4702], ["O", 0.7414, 0.6387, 0.5841], ["N", 0.1717, 0.6529, 0.702], ["Sc", 0.0222, 0.8687, 0.9126], ["Sc", 0.0236, 0.5715, 0.7335], ["O", 0.7339, 0.2962, 0.7827], ["Sc", 0.0174, 0.3325, 0.8878], ["N", 0.3352, 0.079, 0.8764], ["O", 0.7259, 0.062, 0.882], ["O", 0.3933, 0.7758, 0.7223], ["Sc", 0.4821, 0.6284, 0.7466], ["O", 0.6315, 0.598, 0.7124], ["O", 0.8352, 0.5294, 0.7713], ["Sc", 0.1986, 0.0706, 0.6288], ["Sc", 0.1805, 0.1144, 0.9133], ["Sc", 0.4261, 0.1976, 0.9252], ["N", 0.5863, 0.2013, 0.954], ["O", 0.5672, 0.231, 0.6432], ["O", 0.0881, 0.933, 0.7911], ["Sc", 0.4813, 0.0763, 0.7615], ["O", 0.5278, 0.9951, 0.4956], ["O", 0.5671, 0.491, 0.7961], ["O", 0.339, 0.1532, 0.7299], ["O", 0.8013, 0.5194, 0.9457], ["O", 0.2543, 0.5343, 0.9597], ["O", 0.9857, 0.7532, 0.8657], ["O", 0.4919, 0.0086, 0.6554], ["O", 0.5847, 0.981, 0.5755], ["O", 0.9272, 0.2457, 0.9396], ["O", 0.7447, 0.6899, 0.4986], ["O", 0.1894, 0.139, 0.8062], ["N", 0.3855, 0.3433, 0.9705], ["Sc", 0.0353, 0.8434, 0.6011], ["Sc", 0.2076, 0.0467, 0.7438], ["N", 0.6822, 0.23, 0.485], ["O", 0.8347, 0.3245, 0.591], ["N", 0.1134, 0.2405, 0.5618], ["Sc", 0.9914, 0.0856, 0.8184], ["Sc", 0.3309, 0.4572, 0.9071], ["Sc", 0.1071, 0.29, 0.7857], ["Sc", 0.8448, 0.1918, 0.747], ["Sc", 0.5606, 0.3357, 0.7639], ["Sc", 0.7423, 0.1964, 0.9217], ["O", 0.5284, 0.5278, 0.4894], ["O", 0.4884, 0.5469, 0.8929], ["O", 0.0285, 0.1452, 0.653], ["O", 0.4338, 0.7173, 0.645], ["Sc", 0.8362, 0.7611, 0.6821], ["N", 0.0555, 0.4069, 0.6359], ["Sc", 0.9694, 0.1835, 0.5923], ["Sc", 0.8418, 0.4073, 0.8231], ["Sc", 0.9311, 0.9682, 0.5308], ["O", 0.8056, 0.067, 0.7043]]}, "structure_after_r2scan": {"lattice_angstrom": [[11.361, 0.0, 0.0], [0.0, 11.361, 0.0], [0.0, 0.0, 31.993]], "sites_fractional": [["Ge", 0.9908, 0.9655, 0.4441], ["Ge", 0.2816, 0.2754, 0.4337], ["Ge", 0.9744, 0.4867, 0.4536], ["Ge", 0.2564, 0.7496, 0.4791], ["Ge", 0.4747, 0.9607, 0.4467], ["Ge", 0.7665, 0.2803, 0.4416], ["Ge", 0.4566, 0.4969, 0.4418], ["Ge", 0.7778, 0.768, 0.4521], ["Ge", 0.1172, 0.3857, 0.4032], ["Ge", 0.3746, 0.1076, 0.4003], ["Ge", 0.1425, 0.851, 0.3999], ["Ge", 0.3431, 0.6524, 0.4], ["Ge", 0.6202, 0.3886, 0.3974], ["Ge", 0.8771, 0.123, 0.4004], ["Ge", 0.6246, 0.8588, 0.4043], ["Ge", 0.8768, 0.6273, 0.4043], ["Ge", 0.0014, 0.2501, 0.3566], ["Ge", 0.2432, 0.9936, 0.3548], ["Ge", 0.0001, 0.7469, 0.356], ["Ge", 0.2481, 0.5019, 0.356], ["Ge", 0.5008, 0.2483, 0.3567], ["Ge", 0.746, 0.9967, 0.358], ["Ge", 0.4977, 0.7449, 0.356], ["Ge", 0.7533, 0.5072, 0.3554], ["Ge", 0.125, 0.125, 0.3107], ["Ge", 0.375, 0.375, 0.3107], ["Ge", 0.125, 0.625, 0.3107], ["Ge", 0.375, 0.875, 0.3107], ["Ge", 0.625, 0.125, 0.3107], ["Ge", 0.875, 0.375, 0.3107], ["Ge", 0.625, 0.625, 0.3107], ["Ge", 0.875, 0.875, 0.3107], ["Ge", 0.0, 0.0, 0.2663], ["Ge", 0.25, 0.25, 0.2663], ["Ge", 0.0, 0.5, 0.2663], ["Ge", 0.25, 0.75, 0.2663], ["Ge", 0.5, 0.0, 0.2663], ["Ge", 0.75, 0.25, 0.2663], ["Ge", 0.5, 0.5, 0.2663], ["Ge", 0.75, 0.75, 0.2663], ["Ge", 0.125, 0.375, 0.2219], ["Ge", 0.375, 0.125, 0.2219], ["Ge", 0.125, 0.875, 0.2219], ["Ge", 0.375, 0.625, 0.2219], ["Ge", 0.625, 0.375, 0.2219], ["Ge", 0.875, 0.125, 0.2219], ["Ge", 0.625, 0.875, 0.2219], ["Ge", 0.875, 0.625, 0.2219], ["Ge", 0.0, 0.25, 0.1775], ["Ge", 0.25, 0.0, 0.1775], ["Ge", 0.0, 0.75, 0.1775], ["Ge", 0.25, 0.5, 0.1775], ["Ge", 0.5, 0.25, 0.1775], ["Ge", 0.75, 0.0, 0.1775], ["Ge", 0.5, 0.75, 0.1775], ["Ge", 0.75, 0.5, 0.1775], ["Ge", 0.125, 0.125, 0.1332], ["Ge", 0.375, 0.375, 0.1332], ["Ge", 0.125, 0.625, 0.1332], ["Ge", 0.375, 0.875, 0.1332], ["Ge", 0.625, 0.125, 0.1332], ["Ge", 0.875, 0.375, 0.1332], ["Ge", 0.625, 0.625, 0.1332], ["Ge", 0.875, 0.875, 0.1332], ["Ge", 0.005, 0.9962, 0.0869], ["Ge", 0.2456, 0.2526, 0.0888], ["Ge", 0.9992, 0.5003, 0.0855], ["Ge", 0.2489, 0.7476, 0.0882], ["Ge", 0.5004, 0.0013, 0.0883], ["Ge", 0.7495, 0.2526, 0.0872], ["Ge", 0.5079, 0.4965, 0.0901], ["Ge", 0.7469, 0.7527, 0.0879], ["Ge", 0.1145, 0.3634, 0.039], ["Ge", 0.3881, 0.1422, 0.0471], ["Ge", 0.1381, 0.8788, 0.0401], ["Ge", 0.3688, 0.6053, 0.0482], ["Ge", 0.6404, 0.3919, 0.0415], ["Ge", 0.8712, 0.1226, 0.043], ["Ge", 0.6144, 0.8713, 0.0405], ["Ge", 0.8718, 0.6321, 0.0423], ["Ge", 0.0004, 0.2158, 0.9911], ["Ge", 0.2408, 0.0478, 0.0029], ["Ge", 0.9842, 0.7729, 0.9996], ["Ge", 0.2899, 0.4419, 0.0033], ["Ge", 0.5123, 0.2702, 1.0], ["Ge", 0.7861, 0.9604, 0.0024], ["Ge", 0.4903, 0.7216, 0.0019], ["Ge", 0.7251, 0.5485, 0.9936], ["N", 0.6031, 0.6384, 0.9758], ["Sc", 0.6011, 0.616, 0.6435], ["Sc", 0.366, 0.9132, 0.909], ["O", 0.0583, 0.0215, 0.8763], ["Sc", 0.222, 0.7344, 0.7592], ["O", 0.7058, 0.3041, 0.8696], ["N", 0.5446, 0.2328, 0.5583], ["N", 0.8986, 0.8902, 0.9719], ["O", 0.0209, 0.7826, 0.544], ["N", 0.3021, 0.2247, 0.6376], ["O", 0.5941, 0.9786, 0.8132], ["O", 0.5104, 0.5261, 0.5953], ["Sc", 0.1684, 0.084, 0.539], ["O", 0.8121, 0.8642, 0.5649], ["O", 0.3235, 0.6077, 0.7796], ["O", 0.7742, 0.7986, 0.8155], ["O", 0.1841, 0.294, 0.8993], ["O", 0.9395, 0.8682, 0.6528], ["Sc", 0.8084, 0.3117, 0.5274], ["N", 0.9648, 0.2684, 0.8307], ["Sc", 0.6799, 0.1526, 0.828], ["N", 0.8199, 0.0591, 0.7959], ["Sc", 0.8838, 0.4691, 0.6228], ["O", 0.3125, 0.8346, 0.853], ["O", 0.2549, 0.3676, 0.8055], ["N", 0.9608, 0.4952, 0.8674], ["Sc", 0.634, 0.0958, 0.6803], ["Sc", 0.981, 0.0034, 0.6896], ["N", 0.6663, 0.7909, 0.6557], ["Sc", 0.6958, 0.8939, 0.8656], ["Sc", 0.5693, 0.4303, 0.8581], ["Sc", 0.5441, 0.3399, 0.5077], ["N", 0.1712, 0.9582, 0.6875], ["N", 0.3153, 0.0229, 0.574], ["Sc", 0.6582, 0.8343, 0.5924], ["O", 0.2246, 0.596, 0.886], ["O", 0.3404, 0.9602, 0.7833], ["Sc", 0.7009, 0.6302, 0.8], ["Sc", 0.2203, 0.6937, 0.9371], ["Sc", 0.0832, 0.616, 0.8489], ["O", 0.9708, 0.599, 0.5903], ["Sc", 0.86, 0.6992, 0.5474], ["N", 0.9044, 0.5882, 0.6823], ["Sc", 0.2664, 0.4615, 0.7523], ["O", 0.3312, 0.0489, 0.9552], ["Sc", 0.4316, 0.9143, 0.542], ["O", 0.7266, 0.751, 0.9017], ["N", 0.1171, 0.1174, 0.9756], ["Sc", 0.3379, 0.2296, 0.8344], ["N", 0.0485, 0.0134, 0.5803], ["O", 0.8679, 0.8315, 0.7393], ["O", 0.4079, 0.7622, 0.9524], ["Sc", 0.3592, 0.6532, 0.5913], ["Sc", 0.46, 0.8535, 0.8183], ["O", 0.7072, 0.4663, 0.6463], ["Sc", 0.4133, 0.2576, 0.6866], ["Sc", 0.7293, 0.9253, 0.767], ["O", 0.59, 0.9638, 0.7285], ["Sc", 0.0979, 0.5856, 0.6455], ["Sc", 0.9558, 0.808, 0.7973], ["Sc", 0.4545, 0.1247, 0.6026], ["O", 0.0597, 0.028, 0.4894], ["O", 0.2283, 0.5206, 0.5872], ["O", 0.7233, 0.5422, 0.8541], ["Sc", 0.1169, 0.6263, 0.5497], ["Sc", 0.6485, 0.1008, 0.5316], ["N", 0.0961, 0.4067, 0.7394], ["O", 0.4255, 0.3243, 0.8808], ["O", 0.3662, 0.8723, 0.4774], ["N", 0.1852, 0.732, 0.6167], ["O", 0.0436, 0.7091, 0.9519], ["Sc", 0.5604, 0.6917, 0.9147], ["N", 0.878, 0.3688, 0.47], ["Sc", 0.5153, 0.8543, 0.6833], ["Sc", 0.2208, 0.9733, 0.8342], ["O", 0.834, 0.1247, 0.544], ["Sc", 0.029, 0.3017, 0.6904], ["Sc", 0.8421, 0.6109, 0.8974], ["Sc", 0.6236, 0.3604, 0.6009], ["Sc", 0.7719, 0.4854, 0.7079], ["Sc", 0.1968, 0.3485, 0.6026], ["O", 0.0233, 0.5565, 0.5001], ["N", 0.3943, 0.3541, 0.459], ["O", 0.5264, 0.85, 0.881], ["Sc", 0.6023, 0.6016, 0.5404], ["O", 0.6747, 0.4319, 0.5408], ["O", 0.2813, 0.7108, 0.533], ["N", 0.5037, 0.2141, 0.8069], ["N", 0.0666, 0.6729, 0.7883], ["O", 0.4186, 0.4092, 0.7247], ["O", 0.192, 0.8706, 0.9238], ["O", 0.5087, 0.7559, 0.5613], ["Sc", 0.2591, 0.7829, 0.6717], ["O", 0.5667, 0.199, 0.724], ["O", 0.5573, 0.7333, 0.7884], ["O", 0.0252, 0.151, 0.7435], ["O", 0.8588, 0.3269, 0.7045], ["N", 0.8737, 0.8854, 0.471], ["O", 0.7196, 0.6551, 0.5854], ["N", 0.1668, 0.6482, 0.7055], ["Sc", 0.0187, 0.8715, 0.9143], ["Sc", 0.0126, 0.5699, 0.7376], ["O", 0.7308, 0.2936, 0.784], ["Sc", 0.0133, 0.3364, 0.8892], ["N", 0.3293, 0.0788, 0.8773], ["O", 0.7277, 0.0639, 0.8853], ["O", 0.3863, 0.7736, 0.7238], ["Sc", 0.4771, 0.625, 0.7484], ["O", 0.6213, 0.5906, 0.712], ["O", 0.8287, 0.5293, 0.7717], ["Sc", 0.1985, 0.0749, 0.6315], ["Sc", 0.1763, 0.1168, 0.9133], ["Sc", 0.424, 0.1974, 0.9261], ["N", 0.5866, 0.1983, 0.955], ["O", 0.5621, 0.2356, 0.6443], ["O", 0.0836, 0.9335, 0.7916], ["Sc", 0.4771, 0.0772, 0.7625], ["O", 0.5334, 0.0067, 0.4949], ["O", 0.5642, 0.493, 0.7975], ["O", 0.336, 0.1516, 0.731], ["O", 0.7973, 0.5135, 0.9465], ["O", 0.2505, 0.5329, 0.9605], ["O", 0.9814, 0.7579, 0.8677], ["O", 0.4939, 0.0099, 0.6555], ["O", 0.5717, 0.9877, 0.5748], ["O", 0.9232, 0.2476, 0.941], ["O", 0.7363, 0.6887, 0.4991], ["O", 0.1843, 0.1381, 0.807], ["N", 0.3834, 0.3417, 0.9714], ["Sc", 0.0477, 0.8447, 0.6029], ["Sc", 0.2038, 0.0457, 0.7443], ["N", 0.6789, 0.2347, 0.4864], ["O", 0.8289, 0.3217, 0.5914], ["N", 0.1126, 0.238, 0.5639], ["Sc", 0.986, 0.0854, 0.8193], ["Sc", 0.3228, 0.4549, 0.9073], ["Sc", 0.1027, 0.2898, 0.7879], ["Sc", 0.8387, 0.1893, 0.7464], ["Sc", 0.5576, 0.3361, 0.7655], ["Sc", 0.7404, 0.207, 0.9212], ["O", 0.5093, 0.5325, 0.4922], ["O", 0.4806, 0.5461, 0.8934], ["O", 0.0277, 0.1435, 0.6538], ["O", 0.4274, 0.7184, 0.6457], ["Sc", 0.8329, 0.7613, 0.6822], ["N", 0.0521, 0.4033, 0.6388], ["Sc", 0.966, 0.1829, 0.5932], ["Sc", 0.8347, 0.4057, 0.8239], ["Sc", 0.9249, 0.9675, 0.5324], ["O", 0.804, 0.069, 0.702]]}, "definitions": "The barrier for holes is the channel's valence edge less the insulator's, and that for electrons is the insulator's conduction edge less the channel's. By our own rule, the glass's valence edge passes over one filled level for every 20 anions, which in oxides usually puts it 0.2 to 0.7 eV under the highest, and with nitrogen can put it further. Its conduction edge passes over up to as many empty levels that are spread over fewer than ten atoms.", "run_times": ["r²SCAN and HSE06 on the channel's crystal in our DFT code (8 atoms): 44 s on 16 vCPUs (Intel Xeon).", "melt, quench and vibrations of the glass with PET-MAD, 6 runs (106 atoms): 2,208 to 2,354 s each on 4 vCPUs (AMD EPYC).", "r²SCAN relaxation of the glass in our DFT code, 6 runs (106 atoms): 88 to 335 s each on 16 vCPUs (AMD EPYC, Intel Xeon).", "levels of the glass in our DFT code, once with HSE06 and twice with dielectric-dependent PBE0, 6 runs (106 atoms): 229 to 548 s each on 16 vCPUs (AMD EPYC, Intel Xeon).", "melt and quench of the insulator on the channel with PET-MAD, 10 runs (238 atoms): 615 to 1,277 s each on 16 vCPUs (AMD EPYC, Intel Xeon).", "r²SCAN relaxation of the stack in our DFT code, 10 runs (238 atoms): 431 to 887 s each on 16 vCPUs (Intel Xeon)."]}